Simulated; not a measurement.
{"material": "amorphous GeO₂", "defect": "S in place of O", "method": "These results are calculated by density functional theory, in the hybrid HSE06 unless a key names another functional. The film is modelled by 6 periodic cells, with no surface, which were chosen from 11 for a low energy and a wide gap. First the learned potential PET-MAD-S 1.6 quenched them from the melt at about 60 K/ps, with springs to keep hot anions from pairing. r²SCAN then aged each by keeping whichever of over 100 local disturbances lowered it, and r²SCAN+rVV10 relaxed it to zero stress. Plain r²SCAN then relaxed its atoms once more. Each site is a random O atom of a cell. The film only relaxes about the defect, and isn't melted or annealed with it, so an impurity that was there during growth may be bonded otherwise. Our plane-wave PAW DFT code relaxed each charge at fixed volume and spin, first in r²SCAN (500 eV) from distorted starts and from the neighbouring charges' structures, and then in HSE06 (450 eV) from the best of those, at the k-point (¼, ¼, ¼), with Γ too for the band edges. Spin–orbit coupling and zero-point motion are left out. Charged cells have Kumagai and Oba's correction, and vertical levels that of Gake et al., both in our own code, with the film's dielectric constants from perturbation theory in r²SCAN, at Γ in one to three of its cells.", "known_error": "In our tests, mostly on vacancies, H and main-group guests in oxides and nitrides, a site's thermodynamic level in HSE06 moved by 0.05 eV in VASP at the same structures (root mean square), by 0.2 in a cell four times as large, and by 0.2 with 60% more starts, which moved a mean of six sites by 0.1. Most hardly moved, and a few by 1 eV or more. Those starts moved HSE06's vertical levels by 0.4 eV, and formation energies in both HSE06 and r²SCAN by 0.2, apart from two sites in Si₃N₄. Where we compared them, HSE06's gaps of such cells lay from about 1.5 eV under measured ones (SiO₂ and AlN) to about 1 over (Nb₂O₅), so whether a level near an edge is in a real film's gap isn't settled.", "check_against_measurements": "In HSE06, eleven vertical levels in amorphous oxides were 0.9 eV from measured absorption, photoemission and detrapping energies (root mean square), which misses our bar of 0.6, though an absorption also has the attraction that these leave out. The error in a change was 1.2 eV, against 2.1 for predicting none. HSE06's thermodynamic levels in two silicate glasses failed against redox potentials in melts: under 80% of pairs were in order, and changes were worse than predicting none. A melt compensates each charge and these cells don't, and the errors follow the defect's charge, by about 1 eV for each unit.", "definitions": "A level is the Fermi level at which two relaxed charges are equal in energy, whatever barrier lies between them. A vertical level keeps the atoms of its first charge, and has no attraction between electron and hole. Each method's edges are its own highest filled and lowest empty levels of the same cell with nothing added. They can be tail states, and they and the film's own traps can lie on the miscoordinated atoms that a fast quench leaves. U is the level at which a charge gains an electron less that at which it loses one. It is given only at sites where every carrier is on or beside the defect, so its mean needn't be the difference of the mean levels. A carrier counts as spread if under about half of it lies in a sphere of 15 atoms' volume. So small a cell can't hold a shallow, hydrogen-like state. A state with no unpaired electron is spin-restricted. Each method has its own state of each charge, which is the lowest that it found, except that one with a spread carrier has to be 0.7 eV lower to count, and one with a carrier trapped elsewhere 0.5 eV. Charges that weren't tried can be lower, as the film itself can trap further carriers. A bond is any contact within 0.45 Å of the covalent radii's sum that no third atom bridges at over 80°. Formation energies have the Fermi level at the method's own valence edge, and exchange atoms with orthorhombic S₈ and O₂ molecules. They leave out what the glass itself gained, where undoing the defect shows a gain. An atom's spin or share is that in its Voronoi cell.", "charges_tried": ["+2", "+1", "0", "−1"], "site": "3 of 6", "place_angstrom": [4.82, 8.44, 0.72], "bonds_of_the_O_that_was_there_in_r2scan": "Ge at 1.74, Ge at 1.74 Å", "the_host_cells_atoms_by_number_of_bonds_in_r2scan": {"Ge": {"4": 36}, "O": {"2": 72}}, "structure_before_relaxing_made_from_the_r2scan_host": {"lattice_angstrom": [[11.871, 0.337, -0.143], [0.337, 11.503, -0.163], [-0.143, -0.163, 11.832]], "positions_angstrom": {"Ge1": [6.49, 5.72, 2.57], "Ge2": [10.63, 5.95, 10.09], "Ge3": [8.64, 4.11, 6.23], "Ge4": [8.66, 0.97, 2.35], "Ge5": [1.53, 6.76, 9.7], "Ge6": [4.38, 7.47, 6.93], "Ge7": [0.75, 2.35, 8.6], "Ge8": [7.07, 1.89, 9.2], "Ge9": [2.0, 2.02, 1.75], "Ge10": [11.28, 3.76, 1.53], "Ge11": [10.43, 9.79, 6.23], "Ge12": [10.94, 9.11, 3.03], "Ge13": [4.74, 0.14, 9.96], "Ge14": [5.95, 2.52, 6.36], "Ge15": [2.96, 2.74, 10.77], "Ge16": [10.2, 1.43, 7.1], "Ge17": [7.87, 9.61, 2.32], "Ge18": [10.35, 2.69, 4.35], "Ge19": [2.46, -0.08, 8.07], "Ge20": [8.98, 5.79, 0.71], "Ge21": [9.36, 3.16, 10.89], "Ge22": [9.09, 7.11, 7.65], "Ge23": [11.99, 11.28, 1.02], "Ge24": [6.32, 7.17, 9.45], "Ge25": [1.17, 9.81, 10.39], "Ge26": [5.7, 9.36, 11.66], "Ge27": [5.48, 4.32, 10.56], "Ge28": [6.53, 2.87, 1.51], "Ge29": [1.08, 4.96, 7.02], "Ge30": [4.41, 2.28, 3.77], "Ge31": [5.75, 7.99, 4.33], "Ge32": [1.73, 9.08, 6.42], "Ge33": [0.99, 6.77, 4.46], "Ge34": [3.48, 6.62, 2.73], "Ge35": [3.84, 4.47, 5.81], "Ge36": [3.2, 8.12, 0.17], "O37": [11.49, 7.48, 3.33], "O38": [11.06, 1.67, 5.58], "O39": [2.1, 1.61, 7.77], "O40": [6.76, 9.13, 3.55], "O41": [5.52, 8.43, 6.01], "O42": [2.46, 7.19, 1.43], "O43": [9.08, 2.77, 7.31], "O44": [2.28, 10.72, 6.39], "O45": [10.09, 0.27, 1.73], "O46": [4.38, 3.99, 4.21], "O47": [9.88, 4.24, 5.01], "O48": [7.93, 7.46, 8.9], "O49": [0.08, 3.75, 7.76], "O50": [7.67, 6.58, 1.54], "O51": [3.05, 7.05, 10.5], "O52": [8.33, 4.36, -0.11], "O53": [6.54, 6.42, 4.16], "O54": [0.44, 5.8, 10.69], "O55": [4.79, 3.66, 7.03], "O56": [0.74, 8.33, 9.57], "O57": [7.11, 3.57, 5.57], "O58": [8.68, 1.9, 9.9], "O59": [10.59, 2.71, 0.29], "O60": [4.82, 10.84, 11.33], "O61": [4.43, 10.92, 8.32], "O62": [7.86, 1.84, 1.06], "O63": [2.23, 5.81, 3.68], "O64": [4.19, 7.98, 3.56], "O65": [1.06, 0.57, 1.58], "O66": [0.29, 6.03, 5.89], "O67": [5.19, 6.67, 8.23], "O68": [9.32, 8.48, 6.59], "O69": [6.66, 1.46, 7.54], "O70": [6.44, 0.49, 10.02], "O71": [2.78, 1.84, 3.31], "O72": [0.3, 9.51, 2.17], "O73": [10.33, 5.21, 1.71], "O74": [7.35, 9.62, 0.65], "O75": [1.84, 11.0, 9.33], "O76": [2.95, 8.32, 7.47], "O77": [11.46, 2.91, 3.05], "O78": [10.56, 6.72, 8.52], "O79": [6.13, 5.95, 10.69], "O80": [3.72, 4.3, 10.41], "O81": [9.85, 11.31, 6.92], "O82": [3.98, 1.7, 9.82], "O83": [1.92, 5.91, 8.23], "O84": [11.67, 10.81, 11.13], "O85": [1.7, 8.34, 4.85], "O86": [10.59, 10.02, 4.5], "O87": [3.21, 2.17, 0.51], "O88": [3.9, 6.21, 5.83], "O89": [6.46, 3.53, 9.34], "O90": [1.13, 3.53, 1.41], "O91": [9.57, 6.65, 11.31], "O92": [7.99, 11.25, 2.85], "O93": [11.98, 9.39, 6.93], "O94": [5.69, 3.48, 0.15], "O95": [11.3, 1.53, 8.46], "O96": [8.88, 1.99, 3.73], "O97": [5.07, 1.51, 5.2], "O98": [4.82, 5.72, 2.0], "O99": [5.89, 8.75, 10.04], "O100": [9.41, 8.8, 2.23], "O101": [2.19, 4.01, 6.08], "O102": [1.3, 2.78, 10.2], "O103": [5.44, 1.89, 2.43], "O104": [2.25, 9.48, 11.74], "O105": [10.28, 4.25, 9.87], "O106": [7.13, 4.12, 2.59], "O107": [8.41, 5.7, 6.88], "S108": [4.82, 8.44, 0.72]}}, "gap_in_hse06_ev": 5.15, "gap_in_r2scan_ev": 3.84, "levels": [{"charges": "+2/+1", "above_valence_edge_in_hse06_ev": 1.12, "below_conduction_edge_in_hse06_ev": 4.03, "above_valence_edge_in_r2scan_ev": 0.11}, {"charges": "+1/0", "above_valence_edge_in_hse06_ev": 1.32, "below_conduction_edge_in_hse06_ev": 3.83, "above_valence_edge_in_r2scan_ev": 0.57}, {"charges": "0/−1", "above_valence_edge_in_hse06_ev": 5.94, "below_conduction_edge_in_hse06_ev": -0.79, "above_valence_edge_in_r2scan_ev": 4.86, "notes_on_hse06": ["Here it lies above the conduction edge, so charge −1 is at best metastable.", "Here the spin changes on the atoms beside the S, and hardly on the S itself."]}], "vertical_levels": [{"from_charge": "+2", "to_charge": "+1", "above_valence_edge_in_hse06_ev": 3.83, "below_conduction_edge_in_hse06_ev": 1.32}, {"from_charge": "+1", "to_charge": "0", "above_valence_edge_in_hse06_ev": 2.55, "below_conduction_edge_in_hse06_ev": 2.6}, {"from_charge": "0", "to_charge": "+1", "above_valence_edge_in_hse06_ev": 0.23, "below_conduction_edge_in_hse06_ev": 4.92}, {"from_charge": "−1", "to_charge": "0", "above_valence_edge_in_hse06_ev": 3.41, "below_conduction_edge_in_hse06_ev": 1.74}], "u_by_charge_in_hse06_ev": {"+1": 0.2, "0": 4.63}, "states_in_hse06": [{"charge": "+2", "unpaired_electrons": 0, "carriers": "on or beside the defect", "lowest_of_the_charges_tried_at_fermi_levels": "below 1.12 eV", "formation_energy_in_r2scan_ev": 2.52, "correction_included_in_hse06_ev": 1.28, "bonds_of_the_added_S": "O at 1.71, Ge at 2.23, Ge at 2.33 Å", "new_bonds_between_anions": ["O99–S108 at 1.71 Å"], "other_minima": [{"uncorrected_energy_over_this_in_hse06_ev": 1.09, "unpaired_electrons": 2, "carriers": "some trapped elsewhere in the film"}], "unpaired_electrons_tried_in_either_method": [0, 2], "starts": {"HSE06": 2, "r²SCAN": 12}, "largest_force_ev_per_angstrom": 0.028, "relaxed_positions_of_atoms_that_moved_over_0.15_angstrom": {"Ge3": [8.6, 4.07, 6.38], "Ge4": [8.8, 1.12, 2.33], "Ge5": [1.38, 6.8, 9.64], "Ge6": [4.39, 7.62, 6.88], "Ge8": [7.19, 1.77, 9.27], "Ge10": [11.38, 3.87, 1.61], "Ge13": [4.73, 0.21, 9.72], "Ge17": [8.0, 9.94, 2.55], "Ge18": [10.48, 2.94, 4.39], "Ge19": [2.43, -0.08, 7.92], "Ge21": [9.39, 3.08, 11.04], "Ge24": [6.36, 7.02, 9.45], "Ge26": [5.97, 9.97, 11.83], "Ge27": [5.44, 4.14, 10.63], "Ge31": [5.78, 8.17, 4.28], "O40": [6.59, 9.38, 3.35], "O41": [5.52, 8.59, 5.95], "O44": [2.14, 10.74, 6.29], "O45": [9.96, 0.14, 1.54], "O47": [9.86, 4.34, 5.23], "O48": [7.82, 7.67, 8.85], "O51": [2.93, 6.97, 10.43], "O53": [6.65, 6.65, 4.15], "O55": [4.9, 3.73, 7.11], "O57": [7.17, 3.43, 5.63], "O58": [8.74, 1.79, 10.06], "O59": [10.58, 2.71, 0.52], "O60": [4.72, 10.8, 11.06], "O61": [4.44, 10.98, 8.11], "O64": [4.25, 8.09, 3.43], "O65": [0.89, 0.66, 1.89], "O66": [0.24, 5.94, 5.78], "O67": [5.05, 7.03, 8.37], "O73": [10.46, 5.34, 1.58], "O74": [7.54, 10.37, 0.84], "O75": [1.99, 10.98, 9.28], "O77": [11.7, 3.41, 3.28], "O79": [6.12, 5.78, 10.61], "O83": [1.76, 6.05, 8.14], "O84": [11.85, 10.98, 11.13], "O87": [3.12, 1.93, 0.44], "O88": [4.09, 6.26, 5.84], "O89": [6.5, 3.37, 9.5], "O91": [9.4, 6.6, 11.2], "O92": [8.3, 11.5, 3.22], "O94": [5.62, 3.53, 0.34], "O96": [9.19, 2.42, 3.36], "O97": [4.99, 1.52, 5.33], "O99": [6.02, 8.35, 10.76], "O101": [2.3, 4.08, 6.17], "O105": [10.29, 4.16, 9.99], "O107": [8.24, 5.63, 7.1], "S108": [5.45, 8.05, 0.41]}}, {"charge": "+1", "unpaired_electrons": 1, "carriers": "on or beside the defect", "lowest_of_the_charges_tried_at_fermi_levels": "above 1.12 eV and below 1.32 eV", "formation_energy_in_r2scan_ev": 2.62, "correction_included_in_hse06_ev": 0.38, "bonds_of_the_added_S": "Ge at 2.23, Ge at 2.24 Å", "atoms_with_most_spin": [{"atom": "S108", "spin": 0.73}, {"atom": "O64", "spin": 0.13, "from_the_added_atom_angstrom": 2.7, "bonds": "Ge at 1.77, Ge at 1.77 Å"}], "unpaired_electrons_tried_in_either_method": [1], "starts": {"HSE06": 1, "r²SCAN": 13}, "largest_force_ev_per_angstrom": 0.014, "relaxed_positions_of_atoms_that_moved_over_0.15_angstrom": {"Ge17": [7.92, 9.77, 2.3], "Ge26": [5.96, 9.64, 11.54], "Ge31": [5.68, 8.09, 4.17], "Ge34": [3.4, 6.47, 2.7], "Ge36": [3.08, 8.02, 0.13], "O40": [6.52, 9.21, 3.15], "O41": [5.4, 8.59, 5.8], "O42": [2.4, 7.02, 1.36], "O64": [4.14, 7.97, 3.3], "O67": [5.29, 6.84, 8.11], "O74": [7.55, 10.04, 0.59], "O92": [8.1, 11.31, 3.02], "O96": [8.98, 2.12, 3.67], "S108": [5.2, 8.13, 0.87]}}, {"charge": "0", "unpaired_electrons": 0, "lowest_of_the_charges_tried_at_fermi_levels": "above 1.32 eV", "formation_energy_in_r2scan_ev": 3.2, "bonds_of_the_added_S": "Ge at 2.12, Ge at 2.15 Å", "unpaired_electrons_tried_in_either_method": [0], "starts": {"HSE06": 1, "r²SCAN": 10}, "largest_force_ev_per_angstrom": 0.019, "relaxed_positions_of_atoms_that_moved_over_0.15_angstrom": {"Ge17": [7.87, 9.8, 2.38], "Ge26": [5.92, 9.58, 11.59], "O40": [6.62, 9.31, 3.48], "O45": [10.01, 0.25, 1.58], "O53": [6.59, 6.57, 4.12], "O64": [4.11, 7.94, 3.69], "O67": [5.17, 6.84, 8.29], "O74": [7.49, 10.1, 0.69], "O77": [11.61, 3.07, 3.11], "O92": [8.14, 11.37, 3.05], "O96": [9.02, 2.2, 3.55], "O98": [4.76, 5.67, 2.15], "O99": [6.2, 8.87, 10.02], "S108": [5.15, 8.3, 1.01]}}, {"charge": "−1", "unpaired_electrons": 1, "carriers": "on or beside the defect", "formation_energy_in_r2scan_ev": 8.06, "correction_included_in_hse06_ev": 0.2, "bonds_of_the_added_S": "Ge at 2.14, Ge at 2.25 Å", "atoms_with_most_spin": [{"atom": "Ge26", "spin": 0.5, "from_the_added_atom_angstrom": 2.2, "bonds": "O at 1.81, O at 1.87, O at 1.95, S at 2.25 Å"}, {"atom": "O99", "spin": 0.17, "from_the_added_atom_angstrom": 3.0, "bonds": "Ge at 1.71, Ge at 1.95 Å"}, {"atom": "O74", "spin": 0.13, "from_the_added_atom_angstrom": 2.9, "bonds": "Ge at 1.72, Ge at 1.87 Å"}], "other_minima": [{"uncorrected_energy_over_this_in_hse06_ev": -0.22, "unpaired_electrons": 1, "carriers": "some spread over the cell"}], "unpaired_electrons_tried_in_either_method": [1], "starts": {"HSE06": 2, "r²SCAN": 12}, "largest_force_ev_per_angstrom": 0.019, "relaxed_positions_of_atoms_that_moved_over_0.15_angstrom": {"Ge4": [8.71, 1.08, 2.21], "Ge12": [10.8, 9.12, 3.12], "Ge17": [7.83, 10.03, 2.64], "Ge18": [10.47, 2.86, 4.29], "Ge25": [1.33, 9.78, 10.39], "Ge26": [6.33, 9.62, 11.44], "Ge31": [5.73, 8.2, 4.34], "Ge36": [3.46, 8.16, 0.15], "O38": [10.91, 1.65, 5.45], "O40": [6.64, 9.56, 3.8], "O42": [2.54, 7.35, 1.41], "O45": [9.89, 0.21, 1.33], "O53": [6.61, 6.72, 4.05], "O60": [5.0, 10.82, 11.23], "O64": [4.11, 8.07, 3.7], "O65": [0.84, 0.6, 1.77], "O67": [5.17, 6.55, 8.13], "O70": [6.5, 0.42, 9.85], "O72": [0.11, 9.54, 2.21], "O74": [7.36, 10.54, 1.07], "O77": [11.74, 3.29, 3.21], "O84": [11.84, 10.76, 11.11], "O87": [3.14, 1.92, 0.42], "O90": [1.2, 3.45, 1.28], "O92": [8.4, 11.56, 3.29], "O94": [5.6, 3.59, 0.22], "O96": [9.23, 2.44, 3.16], "O98": [4.74, 5.73, 2.17], "O99": [5.61, 8.71, 9.87], "O100": [9.19, 8.91, 2.52], "O104": [2.49, 9.5, 11.66], "S108": [5.41, 8.36, 1.0]}}]}